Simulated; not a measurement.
{"formula": "TaV4W3", "space_group": "Pmmm", "property": "relaxed structure and formation energy", "method": {"name": "r²SCAN", "program": "dft", "known_error": "On alloys and other crystals with few anions or none in our tests, it missed measured formation enthalpies by 0.05 eV per atom and volumes by 1.5% on average. Its competing phases and elements may have used any of our builds. Put on one zero, their energies agreed within 0.13 meV per atom in nine of ten, but about one magnetic run in fifty ended in another state."}, "notes": ["A learned potential took the relaxation's first steps, and DFT finished it. No distortion of lower symmetry was looked for, except any that an order of spins or orbitals brings, so the crystal may be unstable against one.", "The values with spin–orbit coupling rest on a further run, with no atom moved. All the others leave it out.", "The hull is built from a list of measured and predicted phases of these elements, in the same method. Most of those were relaxed by a learned potential and then loosely by DFT, which in a few left the potential's cell as it was.", "In our tests the cohesive energies of 22 transition metals missed by 0.4 eV per atom on average, and a compound carries its elements' errors in proportion.", "The states at the Fermi level are averaged over about 0.1 eV.", "A label such as V1 counts that element's sites, in the structure's order.", "The formation energy is relative to bcc Ta, bcc V and bcc W.", "Our list of phases has no other structure of this formula, so none was compared."], "values": {"formation_energy_eV_per_atom": -0.049, "energy_above_hull_meV_per_atom": 73, "cohesive_energy_eV_per_atom": 6.37, "band_gap_eV": 0.0, "states_at_fermi_level_per_eV_per_atom": 1.03, "unenhanced_sommerfeld_coefficient_mJ_per_K2_per_mol_of_atoms": 2.42, "density_g_per_cm3": 13.21, "volume_Å3_per_atom": 14.71, "magnetic_order": "none", "formation_energy_with_spin_orbit_eV_per_atom": -0.048, "band_gap_with_spin_orbit_eV": 0.0, "states_at_fermi_level_with_spin_orbit_per_eV_per_atom": 1.03, "dimensions_of_bonding": 3, "is_polar": false, "nearest_neighbours_Å": {"V–W": 2.61, "Ta–V": 2.68}, "neighbours": {"Ta": "8 V (4 at 2.68 and 4 at 2.72 Å), 2 Ta at 3.08 Å and 4 W at 3.09 Å", "V1": "4 W at 2.67 Å, 4 Ta at 2.68 Å and 6 V (2 at 3.08 and 4 at 3.14 Å)", "V2": "8 W (4 at 2.67 and 4 at 2.68 Å) and 6 V (4 at 3.04 and 2 at 3.08 Å)", "V3": "6 W (2 at 2.61 and 4 at 2.68 Å), 2 Ta at 2.72 Å and 6 V (2 at 3.04, 2 at 3.08 and 2 at 3.14 Å)", "W1": "8 V (4 at 2.61 and 4 at 2.68 Å) and 6 W (2 at 3.08 and 4 at 3.09 Å)", "W2": "8 V (4 at 2.67 and 4 at 2.68 Å), 4 W (2 at 3.08 and 2 at 3.09 Å) and 2 Ta at 3.09 Å"}, "lowest_mixture_of_other_formulas": [{"formula": "TaV4W", "space_group": "F-43m", "share_of_atoms": 0.417, "formation_energy_eV_per_atom": -0.13, "structure_is_from": "OQMD"}, {"formula": "VW2", "space_group": "I4/mmm", "share_of_atoms": 0.417, "formation_energy_eV_per_atom": -0.096, "structure_is_from": "OQMD"}, {"formula": "Ta2V3W", "space_group": "R-3m", "share_of_atoms": 0.167, "formation_energy_eV_per_atom": -0.171, "structure_is_from": "Alexandria"}], "energy_above_that_mixture_meV_per_atom": 73}, "structure": {"cell": {"a": 3.081, "b": 4.389, "c": 8.705}, "sites": [["Ta", "1a", 0, 0, 0], ["V", "1f", 0.5, 0.5, 0], ["V", "1h", 0.5, 0.5, 0.5], ["V", "2s", 0.5, 0, 0.2577], ["W", "1c", 0, 0, 0.5], ["W", "2r", 0, 0.5, 0.2501]], "relaxed_in": "r²SCAN", "before_relaxation": {"source": "a calculated one from the Alexandria database", "space_group": "Pmmm", "cell": {"a": 3.108, "b": 4.39, "c": 8.768}, "sites": [["Ta", "1a", 0, 0, 0], ["V", "1f", 0.5, 0.5, 0], ["V", "1h", 0.5, 0.5, 0.5], ["V", "2s", 0.5, 0, 0.257], ["W", "1c", 0, 0, 0.5], ["W", "2r", 0, 0.5, 0.2504]]}}, "notes_on_the_results": {"notes": ["No lower state came from starting with parallel or opposed spins."]}, "run_times": {"relaxation_and_ground_state": ["The learned potential PET-OMat, first guess at the structure, which DFT may not use (8 atoms): 8 s on 4 vCPUs (AMD EPYC).", "r²SCAN single point, 12 runs (8 atoms): from 7 s (80 k-points, spin-polarised) to 30 s (270 k-points, spin-polarised, light settings) on 4 vCPUs, summing to 3.1 min.", "r²SCAN single point, 7 runs (16 atoms, spin-polarised, light settings): from 12 s (128 k-points) to 26 s (144 k-points) on 16 vCPUs, summing to 2.2 min.", "r²SCAN relaxation, 2 runs (8 atoms): 10 s (704 k-points, 7 steps) and 12 s (324 k-points, 5 steps) on 16 vCPUs.", "r²SCAN single point with band energies (8 atoms, 378 k-points, bands at 336 k-points): 5 s on 16 vCPUs (AMD EPYC).", "r²SCAN single point with density of states (8 atoms, 216 k-points, 1,728-point k-mesh for the density of states): 11 s on 16 vCPUs (Intel Xeon).", "r²SCAN+SOC single point with density of states (8 atoms, 216 k-points, 1,728-point k-mesh for the density of states): 37 s on 16 vCPUs (Intel Xeon).", "Together these used 68 vCPU-minutes."]}}